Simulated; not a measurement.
{"material": "HfO2 with Tb on 6.25% of the cation sites and compensating vacancies on 1.56% of the O sites, stress-free", "series": ["HfO2 with 2 X on cation sites and 1 anion vacancy, in a cell of 32 formula units, stress-free: the element X changes", "Fluorite oxides with 2 Tb on cation sites and 1 anion vacancy, in a cell of 32 formula units, stress-free: the host changes", "HfO2 with 2n Tb on cation sites and n anion vacancies, in a cell of 32 formula units, stress-free: the number n changes"], "method": "Plane-wave PAW DFT in our DFT code, with static nuclei, in a neutral periodic cell of 32 formula units, Hf30Tb2O63. Structures were searched with the learned potential PET-MAD, which also proposed the steps, and relaxed on r²SCAN+rVV10's forces at the k-point (¼, ¼, ¼). Values in r²SCAN, PBEsol and LDA are each relaxed again in that functional, on its own lattice, and HSE06's are single points on the r²SCAN+rVV10 structures. Energies, gaps and charges are taken on four k-points that include Γ, after a search for lower electronic states, which also tries spin in the main method, and in the others if the gap is narrow. A gap is between the last filled and the first empty level there, a defect's included. The smooth cutoff is centred at 570 eV, or 510 eV in HSE06. The cell's edges are free and its angles held. The polar phase's long axis is a, its polar and spacer layers alternate along b, and its polar axis is c. Space groups are those of the pure oxides. The starting state was tested for a plateau by relaxing its atoms further, towards 0.001 eV/Å, and then its cell if they moved, and any fall of over 0.5 meV per formula unit was kept. The reversed states and any minimum on a route weren't tested so. The cations are in one fixed quasi-random arrangement. The 4f shell of Tb is held in the core. Coordinations are Hoppe's effective ones, with their weighted bond lengths. The dopants' and vacancies' sites aren't searched again in the reversed state, so it can differ in energy. Uniform reversal is a climbing elastic band on which the rows of anions along c are held in step, as is the ions' net shift along a and b. The atoms are otherwise free. A barrier is its top over the starting state. That top wasn't tested for a second unstable direction, so a lower way may lie beside it. The polarisation is half the charge that a reversal moves along c, by Berry phases. Those phases, and the images' and the reversed state's energies, are at (¼, ¼, ¼). The steepest slope is the field along c at which the band's own path would run downhill throughout. Nothing is relaxed in a field, so it only estimates the intrinsic coercive field. Real films switch by nuclei and moving walls, at lower fields. The free path holds no atoms, and its barrier depends on the cell's size. It was searched with PET-MAD, on which its way between the saddles rests. The other methods have only the saddle that is highest in the main one.", "known_errors": ["The checks against measurements give mean differences, for r²SCAN+rVV10 unless another method is named. Our marks were set beforehand. A value's is in brackets, and changes between compositions or stresses have to be within 50% of their size, with 80% going the right way.", "The polarisation by the tetragonal route, against spontaneous ones inferred from Y-doped HfO2 films: 12% off on 3 values (mark 20%). This met our marks.", "That polarisation, against √3 times the remanent one of (111) HfO2 films with Ce, Y or Zr: 2.1 times as large on 5 values (mark 20%); the changes are 46% off; 2 of 2 go the right way. This missed our marks. A remanent value counts only the part of a film that is polar and switches.", "The steepest slope of a uniform reversal's energy against its polarisation, on the route where it's least, against the coercive fields along c of (111) HfO2 films with Ce, Y or Zr: 7.7 times as large on 5 values (mark 50%). This missed our marks. Films switch by nuclei and moving walls.", "Barriers have no measured values. Other dopants weren't checked, nor the effects of vacancies or strain.", "VASP's r²SCAN+rVV10 differs by 4% on 22 barriers (of 74 meV per formula unit on average).", "In undoped crystals, on 24 barriers (of 106 meV per formula unit on average), the differences from the RPA are 5% for r²SCAN+rVV10, 7% for r²SCAN, 5% for PBEsol, 9% for LDA and 12% for HSE06.", "The free path is searched twice, the second time harder, and the lower sound one is kept. ", "Our DFT code warns that the Berry phases' mesh is coarse, but 2×2×4 k-points changed 15 polarisations by 0.3% at most.", "Another quasi-random arrangement of the dopants changed 48 uniform barriers by 11% on average, and 37 meV per formula unit at most."], "starting_state": {"r²SCAN+rVV10": {"a_b_c_A": [5.249, 5.035, 5.075], "volume_per_cation_site_A3": 33.53, "by_element": {"Tb": {"coordination": 6.4, "bond_A": 2.278, "bader_charge_e": 2.19}, "Hf": {"coordination": 6.7, "bond_A": 2.129, "bader_charge_e": 2.73}, "O": {"coordination": 3.4, "bond_A": 2.133, "bader_charge_e": -1.37}}, "mean_anion_shifts_from_fluorite_A": {"tetragonal_along_a": 0.344, "polar_along_c": 0.274, "antipolar_along_c": 0.274}}, "gap_eV": {"r²SCAN+rVV10": 3.8, "HSE06": 4.91}}, "uniform_reversal": {"by the tetragonal structure": {"motion": "The threefold oxygens go back through their fluorite sites, and the same layers end polar.", "barrier_meV_per_formula_unit": {"r²SCAN+rVV10": 68.7, "r²SCAN": 67.6, "PBEsol": 63.6, "LDA": 61.4, "HSE06": 63.0}, "polarisation_uC_per_cm2": {"r²SCAN+rVV10": 49.2, "r²SCAN": 47.4, "PBEsol": 49.5, "LDA": 51.7}, "steepest_slope_as_a_field_there_and_back_MV_per_cm": {"r²SCAN+rVV10": [16.5, 12.2], "r²SCAN": [15.6, 11.8], "PBEsol": [15.5, 11.6], "LDA": [15.4, 11.7]}, "reversed_state's_energy_meV_per_formula_unit": {"r²SCAN+rVV10": 21.5, "r²SCAN": 21.0, "PBEsol": 18.9, "LDA": 19.2}, "r²SCAN+rVV10": {"tetragonal_minimum": "a distorted one, in which only 34% of the Hf and Zr that could have eight bonds keep them", "anions'_mean_travel_against_the_cations_A": 0.537, "effective_charge_of_an_anion_over_that_travel_e": -1.95, "images": {"charge_switched_uC_per_cm2": [0.0, 6.4, 13.0, 20.3, 28.4, 36.7, 42.2, 52.3, 68.5, 75.5, 83.2, 91.1, 98.3], "energy_meV_per_formula_unit": [0.0, 9.9, 31.9, 51.8, 59.0, 53.2, 47.5, 55.8, 68.6, 64.9, 50.6, 31.0, 21.5], "largest_force_left_eV_per_A": 0.08}}, "top": {"r²SCAN+rVV10": {"a_b_c_A": [5.208, 5.077, 5.08], "volume_per_cation_site_A3": 33.58, "by_element": {"Tb": {"coordination": 6.9, "bond_A": 2.29, "bader_charge_e": 2.2}, "Hf": {"coordination": 6.3, "bond_A": 2.124, "bader_charge_e": 2.73}, "O": {"coordination": 3.2, "bond_A": 2.132, "bader_charge_e": -1.37}}, "mean_anion_shifts_from_fluorite_A": {"tetragonal_along_a": 0.282, "polar_along_c": -0.095, "antipolar_along_c": -0.078}}, "gap_eV": {"r²SCAN+rVV10": 4.31, "HSE06": 5.44}}}, "with the layers changing roles": {"motion": "The spacer layers turn polar as the polar ones turn into spacers. Halfway is the Pbcn structure, or the tetragonal one where the antipolar shift vanishes.", "barrier_meV_per_formula_unit": {"r²SCAN+rVV10": 94.6, "r²SCAN": 67.7, "PBEsol": 91.1, "HSE06": 55.7}, "HSE06_along_the_band": {"about": "The r²SCAN+rVV10 top is image 8, where the start is 0. HSE06 was run on each inner image whose r²SCAN+rVV10 energy over the start is positive and exceeds 80% of HSE06's at that top, and its highest counts as its top. Its own path wasn't relaxed.", "energy_by_image_meV_per_formula_unit": {"2": 31.9, "3": 46.6, "4": 40.4, "5": 33.7, "6": 32.1, "7": 40.0, "8": 51.8, "9": 55.7, "10": 42.3}}, "another_way": "In r²SCAN+rVV10 this band keeps an antipolar shift halfway, as the Pbcn structure does. A second band to the same state, begun by the tetragonal structure, has a barrier of 66.1 meV per formula unit. So this route's other values aren't for the lowest way to that state. It's also under the other routes' barriers to reversal.", "polarisation_uC_per_cm2": {"r²SCAN+rVV10": 49.4, "r²SCAN": 46.9, "PBEsol": 49.1, "LDA": 51.4}, "steepest_slope_as_a_field_there_and_back_MV_per_cm": {"r²SCAN+rVV10": [17.1, 14.5], "r²SCAN": [13.5, 11.3], "PBEsol": [16.3, 13.7]}, "reversed_state's_energy_meV_per_formula_unit": {"r²SCAN+rVV10": 17.7, "r²SCAN": 17.0, "PBEsol": 17.5, "LDA": 18.9}, "no_field": "In LDA the band takes another way, or is too irregular for one.", "antipolar_shift_near_halfway_A": {"r²SCAN+rVV10": 0.36, "r²SCAN": 0.37, "PBEsol": 0.35, "LDA": 0.03}, "r²SCAN+rVV10": {"anions'_mean_travel_against_the_cations_A": 0.54, "effective_charge_of_an_anion_over_that_travel_e": -1.94, "images": {"charge_switched_uC_per_cm2": [0.0, 9.7, 20.2, 30.7, 40.6, 44.6, 48.4, 51.8, 57.7, 66.9, 77.5, 88.8, 98.8], "energy_meV_per_formula_unit": [0.0, 15.4, 51.8, 80.3, 88.8, 88.3, 88.5, 91.6, 94.7, 87.7, 61.9, 29.8, 17.7], "largest_force_left_eV_per_A": 0.08}}, "top": {"r²SCAN+rVV10": {"a_b_c_A": [5.511, 5.022, 5.141], "volume_per_cation_site_A3": 35.58, "by_element": {"Tb": {"coordination": 5.9, "bond_A": 2.273, "bader_charge_e": 2.21}, "Hf": {"coordination": 5.7, "bond_A": 2.083, "bader_charge_e": 2.73}, "O": {"coordination": 2.9, "bond_A": 2.091, "bader_charge_e": -1.37}}, "mean_anion_shifts_from_fluorite_A": {"tetragonal_along_a": 0.467, "polar_along_c": -0.047, "antipolar_along_c": 0.308}}, "gap_eV": {"r²SCAN+rVV10": 3.96, "HSE06": 5.1}}}, "across the cation planes": {"motion": "The threefold oxygens go on through a plane of cations, by the Pbcm structure. That moves charge the opposite way to the other two routes.", "barrier_meV_per_formula_unit": {"r²SCAN+rVV10": 161.1, "r²SCAN": 172.8, "PBEsol": 161.9, "LDA": 159.4, "HSE06": 189.1}, "polarisation_uC_per_cm2": {"r²SCAN+rVV10": 67.0, "r²SCAN": 68.3, "PBEsol": 66.9, "LDA": 66.8}, "steepest_slope_as_a_field_there_and_back_MV_per_cm": {"r²SCAN+rVV10": [18.5, 17.9], "r²SCAN": [19.2, 19.0], "PBEsol": [18.7, 18.4], "LDA": [19.1, 18.7]}, "reversed_state's_energy_meV_per_formula_unit": {"r²SCAN+rVV10": 3.6, "r²SCAN": 3.7, "PBEsol": 3.2, "LDA": 3.1}, "r²SCAN+rVV10": {"anions'_mean_travel_against_the_cations_A": 0.7, "effective_charge_of_an_anion_over_that_travel_e": -2.04, "images": {"charge_switched_uC_per_cm2": [0.0, 7.3, 17.0, 30.3, 47.4, 66.8, 86.3, 103.4, 116.9, 127.0, 134.1], "energy_meV_per_formula_unit": [0.0, 9.8, 45.0, 92.0, 140.0, 161.1, 141.3, 93.1, 42.8, 12.0, 3.6], "largest_force_left_eV_per_A": 0.08}}, "top": {"r²SCAN+rVV10": {"a_b_c_A": [5.279, 4.984, 4.991], "volume_per_cation_site_A3": 32.83, "by_element": {"Tb": {"coordination": 6.4, "bond_A": 2.301, "bader_charge_e": 2.19}, "Hf": {"coordination": 6.1, "bond_A": 2.113, "bader_charge_e": 2.71}, "O": {"coordination": 3.1, "bond_A": 2.108, "bader_charge_e": -1.36}}, "mean_anion_shifts_from_fluorite_A": {"tetragonal_along_a": 0.355, "polar_along_c": 0.614, "antipolar_along_c": 0.614}}, "gap_eV": {"r²SCAN+rVV10": 3.79, "HSE06": 4.83}}}}, "easiest_uniform_route": {"r²SCAN+rVV10": "with the layers changing roles", "note": "r²SCAN+rVV10 counts the second band with the layers changing roles. The other methods have only the first bands."}, "lowest_free_path_found": {"search": "PET-MAD relaxed 14 paths, towards 3 reversed states. The one that was kept, by its r²SCAN+rVV10 top, began as the route across the cation planes, taken by single rows of oxygen. It has 10 high summits in PET-MAD, of which r²SCAN+rVV10 refined 2. No path began from the second, lower band with the layers changing roles, which might have led to a lower one.", "barrier_meV_per_formula_unit": {"r²SCAN+rVV10": 49.9, "r²SCAN": 55.0, "PBEsol": 49.7, "LDA": 48.6, "HSE06": 60.7}, "PET-MAD": {"deepest_well_on_the_way_under_both_polar_states_meV_per_formula_unit": 8}, "r²SCAN+rVV10": {"barrier_eV_per_cell": 1.6, "barrier_over_the_lowest_uniform_one": 0.75, "rows_of_oxygen_at_the_top": {"under a fifth of the way": 4, "on their way": 4, "over four fifths of the way": 0}}, "top": {"r²SCAN+rVV10": {"a_b_c_A": [5.238, 5.008, 5.065], "volume_per_cation_site_A3": 33.22, "by_element": {"Tb": {"coordination": 6.2, "bond_A": 2.278, "bader_charge_e": 2.19}, "Hf": {"coordination": 6.6, "bond_A": 2.128, "bader_charge_e": 2.72}, "O": {"coordination": 3.3, "bond_A": 2.13, "bader_charge_e": -1.37}}, "mean_anion_shifts_from_fluorite_A": {"tetragonal_along_a": 0.344, "polar_along_c": 0.474, "antipolar_along_c": 0.476}}, "gap_eV": {"r²SCAN+rVV10": 3.94, "HSE06": 5.04}}}, "changes": {"from": "HfO2, stress-free", "the barrier to uniform reversal by the tetragonal structure, in meV per formula unit": {"r²SCAN+rVV10": -16.9, "r²SCAN": -17.0, "PBEsol": -16.2, "LDA": -17.5, "HSE06": -17.2, "methods_agree_on_the_sign": "yes"}, "the barrier to uniform reversal with the layers changing roles, in meV per formula unit": {"r²SCAN+rVV10": 1.8, "r²SCAN": 2.2, "PBEsol": 0.8, "HSE06": 3.7, "methods_agree_on_the_sign": "too close to tell among these, but there is no value in LDA"}, "the barrier to uniform reversal across the cation planes, in meV per formula unit": {"r²SCAN+rVV10": -6.6, "r²SCAN": -9.2, "PBEsol": -8.6, "LDA": -6.8, "HSE06": -11.0, "methods_agree_on_the_sign": "yes"}, "the barrier on the lowest free path found, in meV per formula unit": {"r²SCAN+rVV10": -11.0, "r²SCAN": -10.4, "PBEsol": -10.3, "LDA": -11.1, "methods_agree_on_the_sign": "yes"}, "the polarisation that reverses by the tetragonal structure, in μC/cm²": {"r²SCAN+rVV10": -4.7, "r²SCAN": -4.8, "PBEsol": -4.9, "LDA": -5.2, "methods_agree_on_the_sign": "yes"}, "the polarisation that reverses across the cation planes, in μC/cm²": {"r²SCAN+rVV10": -1.2, "r²SCAN": -1.0, "PBEsol": -0.8, "LDA": -0.6, "methods_agree_on_the_sign": "yes"}}, "r²SCAN+rVV10_structure_at_the_top_by_the_tetragonal_structure": {"cell_A": [[10.417, 0.0, 0.0], [0.0, 10.154, 0.0], [0.0, 0.0, 10.16]], "fractional_positions": {"Tb": "0.9907 0.0070 0.0236; 0.2510 0.5068 0.2728", "Hf": "0.9943 0.0036 0.5271; 0.0150 0.2497 0.2715; 0.0006 0.2589 0.7745; 0.9927 0.5128 0.0283; 0.9929 0.5018 0.5257; 0.0095 0.7522 0.2730; 0.0019 0.7484 0.7773; 0.2485 0.9995 0.2702; 0.2569 0.9991 0.7670; 0.2375 0.2380 0.0039; 0.2442 0.2443 0.5246; 0.2600 0.5076 0.7784; 0.2451 0.7563 0.0186; 0.2389 0.7385 0.5242; 0.4954 0.0040 0.0196; 0.4887 0.9960 0.5158; 0.5092 0.2389 0.2833; 0.4981 0.2504 0.7737; 0.5160 0.5118 0.0162; 0.4971 0.5003 0.5233; 0.5112 0.7392 0.2766; 0.5035 0.7522 0.7677; 0.7611 0.0067 0.2842; 0.7561 0.0087 0.7736; 0.7368 0.2475 0.0350; 0.7471 0.2470 0.5329; 0.7601 0.5020 0.2801; 0.7580 0.5077 0.7786; 0.7403 0.7607 0.0241; 0.7465 0.7488 0.5253", "O": "0.1457 0.1276 0.1443; 0.0994 0.1057 0.3856; 0.1505 0.1019 0.6318; 0.1112 0.1272 0.8843; 0.1092 0.3713 0.1244; 0.1589 0.3478 0.3805; 0.0843 0.3475 0.6175; 0.1585 0.3642 0.8668; 0.1413 0.6286 0.1292; 0.1016 0.6166 0.3937; 0.1489 0.5991 0.6372; 0.1057 0.6164 0.8857; 0.1022 0.8680 0.1430; 0.1666 0.8570 0.3814; 0.0843 0.8494 0.6254; 0.1528 0.8653 0.8768; 0.3917 0.1677 0.1355; 0.3534 0.1294 0.3937; 0.3994 0.1268 0.6446; 0.3537 0.1261 0.8874; 0.4122 0.3834 0.3804; 0.3432 0.3770 0.6409; 0.3990 0.3799 0.9124; 0.4017 0.6222 0.1440; 0.3659 0.6422 0.4045; 0.3981 0.6249 0.6518; 0.3591 0.6345 0.8976; 0.3357 0.9086 0.1106; 0.4148 0.8958 0.3583; 0.3399 0.8801 0.6210; 0.4047 0.8876 0.8715; 0.6382 0.1120 0.1548; 0.6093 0.1139 0.4067; 0.6451 0.1322 0.6597; 0.5967 0.1425 0.9084; 0.5798 0.3689 0.1455; 0.6615 0.3614 0.3930; 0.5928 0.3772 0.6496; 0.6566 0.3894 0.9042; 0.6535 0.6193 0.1472; 0.6094 0.6112 0.3983; 0.6485 0.6264 0.6500; 0.6085 0.6385 0.8956; 0.5789 0.8556 0.1269; 0.6589 0.8588 0.3814; 0.5910 0.8722 0.6345; 0.6476 0.8907 0.8945; 0.8816 0.1434 0.1605; 0.8556 0.1303 0.4113; 0.8993 0.1301 0.6546; 0.8449 0.1440 0.8981; 0.8421 0.3927 0.1297; 0.9116 0.3866 0.3798; 0.8427 0.3864 0.6389; 0.9117 0.3967 0.8810; 0.8979 0.6328 0.1575; 0.8546 0.6290 0.4063; 0.8969 0.6312 0.6527; 0.8541 0.6342 0.9071; 0.8349 0.8866 0.1387; 0.9116 0.8874 0.3796; 0.8355 0.8952 0.6236; 0.8925 0.8804 0.8720"}}, "notes_on_the_results": {"doubts": ["In LDA the band with the layers changing roles settled on another way than in r²SCAN+rVV10, so its top (58.7 meV per formula unit) isn't counted as this route's barrier."]}, "run_times": ["tighter r²SCAN+rVV10 relaxations of the phases in our DFT code, 15 runs (95 atoms): 63 to 230 s each on 8 vCPUs (AMD EPYC 9755).", "one route's r²SCAN+rVV10 relaxations and elastic bands in our DFT code, with starts and steps from PET-MAD, 5 runs (95 atoms): 913 to 1,562 s each on 8 vCPUs (AMD EPYC 9755).", "a search for paths with PET-MAD, and its r²SCAN+rVV10 saddles in our DFT code, 2 runs (95 atoms): 1,620 to 2,524 s each on 16 vCPUs (AMD EPYC 9755).", "r²SCAN+rVV10 single points in our DFT code, with a search for lower electronic states and Bader charges (95 atoms): 2,686 s on 8 vCPUs (AMD EPYC 9755).", "the phases, bands and saddle relaxed again in r²SCAN, in our DFT code, with steps from PET-MAD (95 atoms): 2,343 s on 8 vCPUs (AMD EPYC 9755).", "tighter r²SCAN relaxations of the phases in our DFT code (95 atoms): 705 s on 8 vCPUs (AMD EPYC 9755).", "r²SCAN single points in our DFT code, with a search for lower electronic states (95 atoms): 1,178 s on 8 vCPUs (AMD EPYC 9755).", "the phases, bands and saddle relaxed again in PBEsol, in our DFT code, with steps from PET-MAD (95 atoms): 1,903 s on 8 vCPUs (AMD EPYC 9755).", "tighter PBEsol relaxations of the phases in our DFT code (95 atoms): 344 s on 8 vCPUs (AMD EPYC 9755).", "PBEsol single points in our DFT code, with a search for lower electronic states (95 atoms): 779 s on 8 vCPUs (AMD EPYC 9755).", "the phases, bands and saddle relaxed again in LDA, in our DFT code, with steps from PET-MAD (95 atoms): 2,589 s on 8 vCPUs (AMD EPYC 9755).", "tighter LDA relaxations of the phases in our DFT code (95 atoms): 255 s on 8 vCPUs (AMD EPYC 9755).", "LDA single points in our DFT code, with a search for lower electronic states (95 atoms): 719 s on 8 vCPUs (AMD EPYC 9755).", "HSE06 single points in our DFT code, with a search for lower electronic states, 2 runs (95 atoms): 80 to 82 s each on one H100.", "r²SCAN+rVV10 single points in our DFT code, with a search for lower electronic states and Berry phases (95 atoms): 3,196 s on 8 vCPUs (AMD EPYC 9755).", "r²SCAN single points in our DFT code, with a search for lower electronic states and Berry phases (95 atoms): 3,798 s on 8 vCPUs (AMD EPYC 9755).", "PBEsol single points in our DFT code, with a search for lower electronic states and Berry phases (95 atoms): 2,013 s on 8 vCPUs (AMD EPYC 9755).", "LDA single points in our DFT code, with a search for lower electronic states and Berry phases (95 atoms): 1,960 s on 8 vCPUs (AMD EPYC 9755).", "r²SCAN+rVV10 single points in our DFT code, with a search for lower electronic states, 3 runs (95 atoms): 300 to 520 s each on 8 vCPUs (AMD EPYC 9755)."]}